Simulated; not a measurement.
{"formula": "Ba2BiInSe5", "space_group": "Cmc2_1", "property": "dielectric response", "method": {"name": "r²SCAN perturbation theory for the field, and r²SCAN+rVV10 finite displacements for the vibrations, at 0 K", "program": "dft", "known_error": "In our tests of r²SCAN on salts of Pb or Bi, without spin–orbit coupling, the static permittivity was typically 17% from the measured one and up to 68% (12 crystals), and no electronic permittivity under 10 was compared with a measurement."}, "notes": ["r²SCAN can greatly overstate the polar distortion of a salt of Pb or Bi, and the frequencies and the static permittivity may then be well off.", "The indices and the reflectance, at normal incidence, hold well below the gap and above the vibrations, and the polarisability is by Clausius and Mossotti's relation. A single permittivity is a mean over directions, and the single index and the reflectance follow from the mean electronic permittivity. The principal indices are listed lowest first, and the birefringence is their spread.", "Tensors have x along a and y in the plane of a and b, and a Born tensor is that of the atom at its site's listed position, with a row for each direction of the field. An element's sites are numbered in the structure's order.", "The listed frequencies are harmonic, at Γ and transverse, with each degenerate set given once. Stability away from Γ wasn't calculated.", "The static permittivity is for a cell that keeps its shape, so it leaves out any part from a piezoelectric strain."], "caution": "Some of these results are doubtful; see the notes after them.", "structure": {"cell": {"a": 4.325, "b": 19.093, "c": 13.23}, "sites": [["Ba", "4a", 0, 0.1134, 0], ["Ba", "4a", 0, 0.129, 0.3735], ["Bi", "4a", 0, 0.2163, 0.6632], ["In", "4a", 0, 0.442, 0.2438], ["Se", "4a", 0, 0.045, 0.6322], ["Se", "4a", 0, 0.2847, 0.0177], ["Se", "4a", 0, 0.3125, 0.32], ["Se", "4a", 0, 0.3585, 0.6843], ["Se", "4a", 0, 0.4957, 0.914]], "relaxed_in": "r²SCAN+rVV10", "starting_structure": "a measured one from the Crystallography Open Database"}, "values": {"static_permittivity": 22.5, "electronic_permittivity": 7.35, "ionic_permittivity": 15.2, "refractive_index": 2.71, "principal_refractive_indices": [2.621, 2.624, 2.878], "birefringence": 0.257, "reflectance_below_the_gap": 0.213, "electronic_polarisability_Å3_per_formula_unit": 44.3, "static_permittivity_tensor": [[35.9, 0, 0], [0, 16.1, 0], [0, 0, 15.5]], "electronic_permittivity_tensor": [[8.28, 0, 0], [0, 6.87, 0], [0, 0, 6.89]], "born_charges_e": [{"site": "Ba1", "mean": 2.79, "tensor": [[2.48, 0, 0], [0, 2.9, 0.38], [0, 0.23, 2.99]]}, {"site": "Ba2", "mean": 2.84, "tensor": [[2.72, 0, 0], [0, 2.83, -0.49], [0, 0.15, 2.97]]}, {"site": "Bi", "mean": 4.33, "tensor": [[6.4, 0, 0], [0, 3.69, -0.22], [0, -0.11, 2.89]]}, {"site": "In", "mean": 2.77, "tensor": [[3.02, 0, 0], [0, 2.97, 0.3], [0, 0.52, 2.32]]}, {"site": "Se1", "mean": -2.32, "tensor": [[-2.72, 0, 0], [0, -2.65, -0.14], [0, -0.09, -1.6]]}, {"site": "Se2", "mean": -2.84, "tensor": [[-4.4, 0, 0], [0, -1.5, 0.07], [0, 0.26, -2.61]]}, {"site": "Se3", "mean": -2.91, "tensor": [[-3.63, 0, 0], [0, -2.45, -0.25], [0, -0.43, -2.67]]}, {"site": "Se4", "mean": -2.35, "tensor": [[-1.86, 0, 0], [0, -3.06, -0.08], [0, -0.1, -2.14]]}, {"site": "Se5", "mean": -2.3, "tensor": [[-2.0, 0, 0], [0, -2.73, 0.09], [0, 0.3, -2.17]]}], "infrared_active_frequencies_cm-1": [31, 42, 42, 48, 55, 56, 56, 60, 65, 68, 71, 71, 72, 78, 78, 87, 92, 95, 105, 105, 107, 115, 116, 121, 123, 125, 132, 137, 138, 145, 149, 153, 160, 166, 169, 173, 175, 185, 185, 190, 224, 237], "permittivity_that_each_adds": [0.32, 0.0, 0.11, 3.57, 0.2, 0.02, 0.18, 0.04, 0.66, 0.14, 0.16, 0.27, 4.08, 0.07, 0.37, 0.16, 0.05, 0.31, 0.06, 0.0, 0.17, 0.1, 0.04, 0.37, 0.91, 0.58, 0.35, 0.66, 0.31, 0.04, 0.02, 0.08, 0.01, 0.05, 0.01, 0.0, 0.15, 0.03, 0.11, 0.24, 0.13, 0.01], "other_optical_frequencies_cm-1": [36, 54, 58, 61, 85, 114, 117, 137, 190], "highest_polar_longitudinal_frequency_cm-1": 238}, "ground_state": {"method": "r²SCAN+rVV10", "program": "dft", "energy_above_hull_meV_per_atom": 0, "magnetic_order": "none"}, "notes_on_the_results": {"notes": ["Of the 15.2 that the ions add to the mean permittivity, 4.08 comes from the vibration at 72 cm⁻¹ (kinetic energy 86% Se and 10% Ba) and 3.57 from that at 48 cm⁻¹ (75% Bi and 14% Ba). The lowest vibration that adds 0.1 or more is at 31 cm⁻¹ (44% Se, 29% Bi, 15% In and 13% Ba), and adds 0.32. The polar vibrations' mean frequency, weighted by what each adds and taken over inverse squares, is 66 cm⁻¹.", "The lowest optical vibration's kinetic energy is 44% Se, 29% Bi, 15% In and 13% Ba, and the highest one's 52% Se and 47% In.", "With so narrow a gap the electronic permittivity can be far off.", "The remaining notes are on the crystal's structure and ground state.", "Spin–orbit coupling narrows the gap in r²SCAN+rVV10 little, if at all. In our tests on such compounds of Pb, Bi or Po, that gap was typically 20 to 30% narrower than HSE06's, which may itself be too wide."]}, "run_times": {"this_property": ["r²SCAN+rVV10 finite-difference Γ-point phonons with their ground state (18 atoms, 40 k-points): 3.3 min on 16 vCPUs (AMD EPYC).", "r²SCAN DFPT permittivity and Born charges with their ground state (18 atoms, 40 k-points, further k-points of its own for the field's response): 96 s on 16 vCPUs (AMD EPYC).", "Together these used 79 vCPU-minutes."]}}